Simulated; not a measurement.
{"material": "amorphous Sb₃₂As₂₅Te₄₃", "family": "selector and phase-change alloys", "design": {"base": "Te", "second": "Sb", "second_percent": 32, "third": "As", "third_percent": 25, "fourth": null, "fourth_percent": 0}, "nominal_atomic_percent": {"As": 25.0, "Sb": 32.0, "Te": 43.0}, "method": "One cell of this glass, which learned potentials quenched from the melt and DFT then relaxed. One cell's values scatter about the glass's. The melts were cooled under a load, which was chosen to bring six trial glasses near their measured densities. So fast a quench leaves more disorder than a real glass has, and the composition may really crystallise or unmix. VASP then calculated the cells in r²SCAN+rVV10 at one k-point, without spin. A cell counts as relaxed if no force is over 0.15 eV/Å. A learned potential proposes how the ions follow a strain or a field, and directions in which it slides are pinned. That can leave one cell's modulus a fifth too high. The moduli are Voigt's averages, an upper bound. Neighbours are counted within 0.4 Å of the sum of their covalent radii but not across four-membered rings, and their means are over the atoms. The mean bond length averages each kind of bond's median. The formation energy is from the elements' crystals and molecules, whose runs had their own cutoff and k-meshes, with no correction. The electrons' responses are plain r²SCAN's. The spectrum is of independent electrons on a finer mesh, with the empty bands raised by HSE06's shift. Tauc's line is fitted where α is 100,000 to 400,000 per cm. The index is at 1550 nm, from that spectrum alone. The index leaves out the defects' absorption, below the Tauc gap or under 0.25 eV in r²SCAN. A nearly gapless cell's index can be a fifth from the others'.", "check_against_measurements": {"summary": "Against measurements on chalcogenide films and glasses, this method's mean error, and its root-mean-square error in a change, were: density 3% low and 4% (32 cases, and 1 with no value); Young's modulus 14% low and 20% (32 cases); index 7% high and 11% (18 cases); dielectric constant κ 4% high and 24% (8 cases, and 2 with no value); Tauc gap 22% low and 29% (27 cases). Over amorphous materials of all sorts, they were 1% high and 2% for 50 bond lengths, and 1% high and 13% for 53 coordination numbers. Between like materials the Tauc gap did no better than predicting no change. There were too few cases to judge dielectric constant κ. No formation energy or thermal conductivity was compared.", "properties": {"density": {"bar": "met", "least_change_taken_as_resolved": "10%"}, "Young's modulus": {"bar": "missed, with an error in a change of 20%, against a bar of 13% and 44% for predicting no change", "least_change_taken_as_resolved": "22%"}, "refractive index": {"bar": "missed, with an error in a change of 11%, against a bar of 3.5% and 22% for predicting no change", "least_change_taken_as_resolved": "13%"}, "mean bond length": {"bar": "missed, with an error in a change of 2.7% among films, against a bar of 2% and 22% for predicting no change", "least_change_taken_as_resolved": "4%"}, "mean coordination number": {"bar": "missed, with an error in a change of 13% (15% among films), against a bar of 10% and 69% for predicting no change", "least_change_taken_as_resolved": "17%"}}, "failed": {"Tauc gap, between like materials": "an error in a change of 29%, against a bar of 9% and 24% for predicting no change"}}, "atoms_in_the_cell": {"As": 25, "Sb": 31, "Te": 42}, "density_g_per_cm3": 5.672, "youngs_modulus_gpa": 21.336, "mean_coordination": 2.796, "mean_bond_length_angstrom": 2.781, "formation_energy_ev_per_atom": 0.052, "static_dielectric_constant": 45.49, "refractive_index": 5.163, "tauc_gap_ev": 0.57, "bulk_modulus_gpa": 18.268, "shear_modulus_gpa": 8.173, "electronic_dielectric_constant": 21.367, "hse06_gap_between_levels_at_gamma_ev": 0.799, "failures": [], "structure_from_the_learned_potential": {"cubic_cell_side_angstrom": 14.494, "positions_angstrom": {"As": [[13.338, 1.933, 12.255], [6.446, 7.657, 8.03], [11.917, 6.858, 3.317], [7.152, 8.458, 11.107], [12.657, 9.29, 12.028], [6.09, 11.225, 6.947], [11.765, 1.642, 5.194], [6.767, 13.732, 9.948], [4.605, 14.03, 8.766], [11.546, 14.386, 9.013], [9.64, 11.422, 11.794], [4.745, 5.89, 7.678], [5.287, 13.003, 3.148], [4.937, 7.325, 1.564], [10.301, 9.288, 12.876], [4.622, 11.503, 8.929], [5.144, 3.904, 1.861], [13.732, 8.786, 14.194], [0.027, 7.619, 9.064], [2.922, 7.375, 2.925], [11.113, 2.5, 11.47], [10.22, 0.247, 11.063], [4.987, 8.448, 9.88], [7.65, 10.771, 10.404], [4.58, 8.735, 14.066]], "Sb": [[14.338, 6.72, 4.42], [8.076, 1.584, 10.084], [1.647, 14.482, 3.896], [4.875, 9.314, 5.43], [12.095, 11.767, 9.643], [8.952, 12.164, 1.631], [4.166, 5.371, 14.419], [11.231, 6.74, 0.667], [9.871, 3.092, 13.765], [5.303, 13.624, 5.795], [2.118, 10.971, 7.966], [1.945, 2.672, 13.992], [1.457, 7.618, 13.251], [12.471, 6.891, 10.803], [11.078, 4.314, 3.88], [4.584, 11.229, 0.415], [10.561, 2.345, 7.504], [3.155, 2.215, 7.526], [8.501, 6.666, 1.875], [12.566, 13.499, 5.847], [13.954, 0.834, 9.848], [5.57, 13.786, 12.376], [3.387, 4.785, 3.761], [13.111, 14.233, 13.783], [1.181, 5.259, 9.69], [12.672, 1.021, 1.884], [7.209, 8.379, 13.778], [7.05, 3.294, 5.603], [9.255, 0.455, 4.031], [11.372, 8.855, 5.018], [8.335, 6.489, 9.649]], "Te": [[9.965, 5.767, 12.572], [2.77, 8.297, 7.142], [13.939, 3.2, 5.808], [8.561, 7.981, 4.357], [5.828, 3.48, 8.268], [7.954, 0.463, 6.567], [14.464, 5.355, 12.511], [14.225, 9.506, 4.102], [6.744, 5.608, 13.191], [14.473, 12.622, 10.834], [3.887, 6.045, 10.566], [1.956, 4.726, 6.779], [6.98, 0.217, 2.19], [1.116, 6.147, 1.487], [13.107, 10.739, 7.265], [12.902, 3.701, 8.594], [0.965, 14.399, 6.667], [10.214, 0.169, 0.479], [10.45, 8.223, 9.007], [7.279, 2.235, 12.696], [1.274, 9.214, 10.712], [3.919, 11.435, 12.098], [2.118, 10.704, 1.825], [8.502, 10.532, 7.908], [4.132, 1.773, 4.917], [8.531, 3.895, 2.627], [5.679, 5.904, 5.037], [1.545, 14.373, 14.034], [0.66, 2.524, 3.126], [12.407, 6.738, 6.629], [10.058, 12.268, 4.538], [4.073, 1.67, 1.098], [9.32, 4.826, 6.539], [13.629, 13.006, 3.24], [0.447, 11.132, 14.181], [3.007, 11.573, 5.253], [10.833, 10.11, 0.881], [2.995, 14.468, 11.033], [7.625, 11.838, 13.5], [3.245, 2.783, 11.387], [6.636, 10.725, 3.091], [12.4, 4.101, 1.192]]}}, "structure_relaxed_by_dft": {"cubic_cell_side_angstrom": 14.77, "positions_angstrom": {"As": [[13.474, 1.822, 12.562], [6.265, 7.79, 8.079], [11.74, 7.133, 3.792], [7.166, 8.553, 11.195], [12.936, 9.54, 12.342], [6.663, 11.596, 7.036], [11.945, 1.632, 5.624], [7.019, 13.933, 10.388], [4.947, 14.156, 9.036], [11.482, 14.608, 9.367], [9.8, 11.612, 12.164], [4.816, 5.933, 7.266], [5.429, 13.379, 3.051], [4.978, 7.223, 1.295], [10.574, 9.513, 13.257], [4.988, 11.639, 8.866], [5.293, 3.684, 1.597], [14.04, 8.668, 14.41], [0.372, 7.929, 9.131], [2.979, 7.196, 2.694], [11.256, 2.489, 11.817], [10.181, 0.32, 11.436], [4.333, 8.594, 9.514], [7.876, 10.859, 10.717], [4.711, 8.753, 14.122]], "Sb": [[14.364, 6.736, 4.207], [8.038, 1.64, 10.465], [1.552, 14.717, 4.032], [6.056, 9.264, 5.82], [11.92, 11.968, 10.073], [8.918, 12.661, 1.617], [4.401, 5.231, 14.41], [10.896, 7.597, 1.298], [10.016, 3.082, 14.172], [5.313, 13.788, 5.709], [2.498, 11.496, 7.756], [1.854, 2.415, 13.944], [1.543, 7.609, 13.412], [12.798, 7.246, 10.983], [11.115, 4.531, 3.589], [4.643, 11.235, 0.259], [10.731, 2.391, 7.854], [3.185, 2.061, 7.451], [8.294, 7.752, 2.554], [12.646, 13.873, 6.043], [13.962, 0.539, 10.231], [5.68, 14.082, 12.723], [3.609, 4.676, 3.507], [13.309, 14.569, 14.349], [1.259, 5.342, 9.735], [12.933, 1.454, 2.02], [7.361, 8.39, 13.824], [7.307, 3.354, 5.683], [9.568, 0.83, 4.278], [12.418, 9.498, 6.068], [8.782, 6.591, 10.247]], "Te": [[10.575, 6.019, 12.38], [2.616, 8.587, 7.434], [14.161, 3.33, 6.143], [8.797, 8.478, 5.275], [6.042, 3.784, 8.203], [8.086, 0.676, 6.693], [14.766, 5.445, 12.523], [14.742, 9.573, 4.379], [7.054, 5.56, 13.346], [14.18, 12.724, 11.538], [3.908, 6.118, 10.438], [1.968, 4.601, 6.768], [7.303, 0.276, 2.203], [1.153, 6.021, 1.247], [13.729, 10.974, 8.106], [13.132, 3.596, 8.9], [1.075, 0.049, 6.857], [10.403, 0.415, 0.38], [10.73, 8.315, 9.14], [7.104, 2.054, 13.082], [1.342, 9.423, 11.046], [4.028, 11.522, 12.254], [2.209, 10.622, 1.8], [8.899, 10.616, 8.316], [4.255, 1.679, 4.847], [8.537, 4.878, 2.463], [5.831, 5.923, 4.807], [1.508, 14.383, 14.015], [0.593, 2.587, 3.283], [13.116, 6.834, 6.818], [10.187, 12.867, 4.671], [3.997, 1.533, 0.831], [9.697, 4.795, 6.444], [13.819, 13.365, 3.502], [0.142, 11.113, 0.123], [3.195, 11.868, 5.055], [11.111, 10.455, 0.941], [3.095, 14.352, 11.089], [7.669, 12.024, 13.825], [2.773, 2.496, 11.207], [6.793, 11.138, 2.958], [12.478, 4.079, 0.78]]}}, "run_times": ["melt and quench on a learned NEP in LAMMPS, and an anneal on PET-MAD-S 1.6, 6 runs (98 to 102 atoms): 696 to 871 s each on 4 vCPUs (Intel Xeon).", "r²SCAN+rVV10 relaxation in VASP, 6 runs (98 to 102 atoms): 811 to 1,657 s each on 16 vCPUs (AMD EPYC, Intel Xeon).", "r²SCAN response to a field in VASP, 3 runs (98 to 102 atoms): 1,653 to 4,015 s each on 16 vCPUs (AMD EPYC, Intel Xeon).", "r²SCAN+rVV10 force constants in VASP, 3 runs (98 to 102 atoms): 369 to 1,013 s each on 16 vCPUs (AMD EPYC, Intel Xeon).", "r²SCAN+rVV10 elastic constants in VASP, 6 runs (98 to 102 atoms): 819 to 1,626 s each on 16 vCPUs (AMD EPYC, Intel Xeon).", "HSE06 levels in VASP, 4 runs (98 to 102 atoms): 154 to 227 s each on 16 vCPUs (AMD EPYC, Intel Xeon).", "r²SCAN optical spectrum in VASP, 4 runs (98 to 102 atoms): 540 to 665 s each on 16 vCPUs (AMD EPYC, Intel Xeon).", "r²SCAN response to a field in VASP, with no result: 74 s on 16 vCPUs (AMD EPYC)."]}